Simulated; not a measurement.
{"formula": "Zr5Nb", "space_group": "Cmmm", "property": "relaxed structure and formation energy", "method": {"name": "r²SCAN", "program": "dft", "known_error": "On alloys and other crystals with few anions or none in our tests, it missed measured formation enthalpies by 0.05 eV per atom and volumes by 1.5% on average. Its competing phases and elements may have used any of our builds. Put on one zero, their energies agreed within 0.13 meV per atom in nine of ten, but about one magnetic run in fifty ended in another state."}, "notes": ["A learned potential took the relaxation's first steps, and DFT finished it. No distortion of lower symmetry was looked for, except any that an order of spins or orbitals brings, so the crystal may be unstable against one.", "The hull is built from a list of measured and predicted phases of these elements, in the same method. Most of those were relaxed by a learned potential and then loosely by DFT, which in a few left the potential's cell as it was.", "In our tests the cohesive energies of 22 transition metals missed by 0.4 eV per atom on average, and a compound carries its elements' errors in proportion.", "The states at the Fermi level are averaged over about 0.1 eV.", "A label such as Zr1 counts that element's sites, in the structure's order.", "The formation energy is relative to ω-Zr (lower in r²SCAN than its usual form) and bcc Nb.", "Our list of phases has no other structure of this formula, so none was compared."], "structure": {"cell": {"a": 5.033, "b": 15.35, "c": 3.469}, "sites": [["Zr", "2a", 0, 0, 0], ["Zr", "4i", 0, 0.3545, 0], ["Zr", "4j", 0, 0.1776, 0.5], ["Nb", "2c", 0.5, 0, 0.5]], "relaxed_in": "r²SCAN", "before_relaxation": {"source": "a calculated one from the Alexandria database", "space_group": "Cmmm", "cell": {"a": 5.06, "b": 15.157, "c": 3.472}, "sites": [["Zr", "2a", 0, 0, 0], ["Zr", "4i", 0, 0.3509, 0], ["Zr", "4j", 0, 0.1749, 0.5], ["Nb", "2c", 0.5, 0, 0.5]]}}, "values": {"formation_energy_eV_per_atom": 0.103, "energy_above_hull_meV_per_atom": 103, "cohesive_energy_eV_per_atom": 5.71, "band_gap_eV": 0.0, "states_at_fermi_level_per_eV_per_atom": 1.53, "unenhanced_sommerfeld_coefficient_mJ_per_K2_per_mol_of_atoms": 3.61, "density_g_per_cm3": 6.8, "volume_Å3_per_atom": 22.33, "magnetic_order": "none", "dimensions_of_bonding": 3, "is_polar": false, "nearest_neighbours_Å": {"Zr–Nb": 2.83, "Zr–Zr": 3.1}, "neighbours": {"Zr1": "4 Nb at 3.06 Å and 10 Zr (4 at 3.23, 4 at 3.36 and 2 at 3.47 Å)", "Zr2": "2 Nb at 2.83 Å and 10 Zr at 3.10 to 3.47 Å [distorted anticuboctahedron]", "Zr3": "12 Zr at 3.10 to 3.47 Å", "Nb": "8 Zr (4 at 2.83 and 4 at 3.06 Å) and 2 Nb at 3.47 Å"}, "lowest_mixture_of_other_formulas": [{"formula": "Zr", "share_of_atoms": 0.833}, {"formula": "Nb", "share_of_atoms": 0.167}], "energy_above_that_mixture_meV_per_atom": 103}, "notes_on_the_results": {"notes": ["No lower state came from starting with parallel or opposed spins. The first, coarse run had moments, which died in the relaxation."]}, "run_times": {"relaxation_and_ground_state": ["The learned potential PET-MAD, first guess at the structure, which DFT may not use (6 atoms): 13 s on 4 vCPUs (AMD EPYC).", "r²SCAN single point, 18 runs: from 7 s (6 atoms, 288 k-points, light settings) to 38 s (12 atoms, 144 k-points, spin-polarised, light settings) on 4 vCPUs (AMD EPYC), summing to 5.0 min.", "r²SCAN single point, 2 runs (12 atoms, spin-polarised, light settings): 13 s (120 k-points) and 14 s (144 k-points) on 16 vCPUs (AMD EPYC).", "r²SCAN relaxation, 2 runs (6 atoms, 288 k-points, spin-polarised, 9 steps): 15 to 17 s each on 16 vCPUs (AMD EPYC).", "r²SCAN single point with band energies (6 atoms, 336 k-points, bands at 270 k-points): 6 s on 16 vCPUs (AMD EPYC).", "Together these used 38 vCPU-minutes."]}}